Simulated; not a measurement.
{"formula": "CsTbCdSe3", "space_group": "Cmcm", "property": "relaxed structure and ground state", "method": {"name": "SCAN", "program": "VASP 6.6.1", "in_general": "The crystal is relaxed with density functional theory in VASP, a plane-wave PAW code, using SCAN, a meta-GGA functional, with spin. DFT starts from a learned potential's guess (PET-MAD or PET-OMat) where that lies near the starting structure, and from the starting structure too where the guess goes far. A few collinear magnetic orders are tried wherever a moment survives, and the relaxation keeps the starting symmetry unless such an order lowers it. All this is at 0 K, for perfectly ordered crystals, without zero-point energy, spin–orbit coupling, a Hubbard U or long-range dispersion forces. VASP gives the energies, forces and stresses, and our own optimiser moves the atoms and the cell, with the stress corrected for the finite cutoff.", "caveats": ["Holding 4f in the core can leave false steps in formation energy against La and Lu, which keep it in the valence. We haven't measured them in SCAN. A frozen 4f shell overstates the lanthanides' contraction. In our r²SCAN tests against measured cells, insulators' volumes were typically 2% too large with Pr or Nd and 1 to 2% too small with Dy to Tm, against 0.5% too large with Y, La or Lu.", "Our PAW files hold the 4f electrons of Tb in the core, as those of a trivalent ion, so its 4f moments and levels are left out unless a method treats that shell by name."]}, "notes": ["Tb is calculated as trivalent, with its 4f electrons held in the core, so their moment and levels are left out.", "Holding 4f in the core can leave false steps in formation energy against La and Lu, which keep it in the valence. We haven't measured them in SCAN. A frozen 4f shell overstates the lanthanides' contraction. In our r²SCAN tests against measured cells, insulators' volumes were typically 2% too large with Pr or Nd and 1 to 2% too small with Dy to Tm, against 0.5% too large with Y, La or Lu."], "values": {"volume_Å3_per_atom": 31.77, "density_g_per_cm3": 5.58, "formation_energy_eV_per_atom": -1.559, "band_gap_eV": 2.59, "least_direct_gap_eV": 2.59, "magnetic_order_without_4f_moments": "none"}, "structure": {"cell": {"a": 4.264, "b": 16.072, "c": 11.127}, "sites": [["Cs", "4c", 0, 0.2572, 0.25], ["Tb", "4a", 0, 0, 0], ["Cd", "4c", 0, 0.542, 0.25], ["Se", "4c", 0, 0.9415, 0.25], ["Se", "8f", 0, 0.3813, 0.5456]], "relaxed_in": "SCAN", "starting_structure": "a measured one from the Crystallography Open Database", "before_relaxation": {"space_group": "Cmcm", "cell": {"a": 4.261, "b": 15.832, "c": 11.11}, "sites": [["Cs", "4c", 0, 0.2574, 0.25], ["Tb", "4a", 0, 0, 0], ["Cd", "4c", 0, 0.5416, 0.25], ["Se", "4c", 0, 0.9402, 0.25], ["Se", "8f", 0, 0.3793, 0.546]]}}, "measured": ["Measured at 153 K: a = 4.261 Å, b = 15.832 Å and c = 11.110 Å (Mitchell et al., Inorganic Chemistry, 2003; COD 4313793). The relaxed volume is 1.7% larger. In the measured cell, the relaxed fractional coordinates put every atom within 0.04 Å of its measured place."], "notes_on_the_results": {"notes": ["Relaxed CsTbCdSe₃: space group Cmcm, 12 atoms in the primitive cell, 31.77 Å³ per atom, 5.58 g/cm³", "Neighbours: Cs has 8 Se (2 at 3.65, 4 at 3.83 and 2 at 3.85 Å). Tb has 6 Se (4 at 2.91 and 2 at 2.94 Å) [TbSe₆ octahedron, angles 86 to 94°]. Cd has 4 Se (2 at 2.59 and 2 at 2.67 Å) [CdSe₄ tetrahedron, angles 106 to 123°]. Se1 has 2 Cd at 2.67 Å, 2 Tb at 2.94 Å and 2 Cs at 3.65 Å. Se2 has 1 Cd at 2.59 Å, 2 Tb at 2.91 Å and 3 Cs (2 at 3.83 and 1 at 3.85 Å). The shortest Tb–Cd distance is 3.57 Å.", "Formation energy: −1.559 eV per atom, from bcc Cs (space group Im-3m), hcp Tb (space group P6_3/mmc, with weak ferromagnetic 5d moments in SCAN), hcp Cd (space group P6_3/mmc) and trigonal Se (space group P3_121).", "Magnetism: no moments survive from a start with parallel spins. Tb's 4f moment is left out, since its 4f electrons are held in the core.", "Band gap (SCAN): 2.59 eV, direct, at Γ."]}, "run_times": {"this_calculation": ["VASP, SCAN single point, 2 runs (12 atoms): 3.8 min (20 k-points, spin-polarised, light settings) and 4.2 min (81 k-points) on 4 vCPUs (AMD EPYC).", "The learned potential PET-OMat, finite-difference Hessian to precondition DFT's relaxation (12 atoms): 11 s on 4 vCPUs (AMD EPYC).", "VASP, SCAN relaxation (12 atoms, 20 k-points, 3 steps): 5.5 min on 16 vCPUs (AMD EPYC).", "VASP, SCAN single point with band energies (12 atoms, 24 k-points, bands at 53 k-points): 9.8 min on 16 vCPUs (AMD EPYC).", "Together these used 4.6 vCPU-hours."]}}